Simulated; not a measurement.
{"formula": "Ba3Al2Sn2", "space_group": "Immm", "property": "relaxed structure and formation energy", "method": {"name": "r²SCAN", "program": "dft", "known_error": "On alloys and other crystals with few anions or none in our tests, it missed measured formation enthalpies by 0.05 eV per atom and volumes by 1.5% on average."}, "notes": ["A learned potential took the relaxation's first steps, and DFT finished it. No distortion of lower symmetry was looked for, except any that an order of spins or orbitals brings, so the crystal may be unstable against one.", "The values with spin–orbit coupling rest on a further run, with no atom moved. All the others leave it out.", "The hull is built from a list of measured and predicted phases of these elements, in the same method. Most of those were relaxed by a learned potential and then loosely by DFT, which in a few left the potential's cell as it was.", "The states at the Fermi level are averaged over about 0.1 eV.", "A label such as Ba1 counts that element's sites, in the structure's order.", "The formation energy is relative to bcc Ba, fcc Al and grey Sn.", "Our list of phases has no other structure of this formula, so none was compared.", "r²SCAN puts grey tin, the reference for Sn, about 0.1 eV per atom too far below white tin, the metal (against the real difference in Mehl et al., arXiv:2010.07168). So a metal's formation energy can be about 0.1 eV too high for each Sn atom, as our fit to measured intermetallics also finds, with a wide scatter. That changes its energy above the hull only where elemental Sn is a competing phase."], "values": {"formation_energy_eV_per_atom": -0.641, "energy_above_hull_meV_per_atom": 0, "cohesive_energy_eV_per_atom": 3.47, "band_gap_eV": 0.0, "states_at_fermi_level_per_eV_per_atom": 0.35, "unenhanced_sommerfeld_coefficient_mJ_per_K2_per_mol_of_atoms": 0.82, "density_g_per_cm3": 4.62, "volume_Å3_per_atom": 36.1, "magnetic_order": "none", "formation_energy_with_spin_orbit_eV_per_atom": -0.642, "band_gap_with_spin_orbit_eV": 0.0, "states_at_fermi_level_with_spin_orbit_per_eV_per_atom": 0.35, "dimensions_of_bonding": 3, "is_polar": false, "nearest_neighbours_Å": {"Al–Al": 2.55, "Al–Sn": 2.77, "Ba–Al": 3.63}, "neighbours": {"Ba1": "8 Al at 3.73 Å, 4 Sn at 3.86 Å and 4 Ba at 4.42 Å", "Ba2": "2 Al at 3.63 Å, 5 Sn (4 at 3.64 and 1 at 3.78 Å) and 8 Ba (2 at 4.42, 4 at 4.50 and 2 at 4.61 Å)", "Al": "1 Al at 2.55 Å, 2 Sn at 2.77 Å and 6 Ba (2 at 3.63 and 4 at 3.73 Å)", "Sn": "2 Al at 2.77 Å (113° apart) and 7 Ba (4 at 3.64, 1 at 3.78 and 2 at 3.86 Å)"}, "lowest_mixture_of_other_formulas": [{"formula": "BaAl4", "space_group": "I4/mmm", "share_of_atoms": 0.357, "formation_energy_eV_per_atom": -0.28, "structure_is_from": "the Materials Project"}, {"formula": "Ba3Sn2", "space_group": "P4_32_12", "share_of_atoms": 0.357, "formation_energy_eV_per_atom": -0.802, "structure_is_from": "the Materials Project"}, {"formula": "BaSn", "space_group": "Cmcm", "share_of_atoms": 0.286, "formation_energy_eV_per_atom": -0.846, "structure_is_from": "the Materials Project"}], "energy_above_that_mixture_meV_per_atom": -12}, "measured": ["Measured at an unlisted temperature: a = 4.594 Å, b = 5.230 Å and c = 20.634 Å (Zeitschrift für Naturforschung B 34, 1769, 1979; COD 7222229). The relaxed volume is 1.9% larger. In the measured cell, the relaxed fractional coordinates put every atom within 0.04 Å of its measured place.", "Measured: volume 35.41 Å³/atom (diffraction)."], "structure": {"cell": {"a": 4.613, "b": 5.286, "c": 20.722}, "sites": [["Ba", "2a", 0, 0, 0], ["Ba", "4j", 0.5, 0, 0.182], ["Al", "4i", 0, 0, 0.4385], ["Sn", "4j", 0.5, 0, 0.3644]], "relaxed_in": "r²SCAN", "before_relaxation": {"source": "a measured one from the Crystallography Open Database", "space_group": "Immm", "cell": {"a": 4.594, "b": 5.23, "c": 20.634}, "sites": [["Ba", "2a", 0, 0, 0], ["Ba", "4j", 0.5, 0, 0.1829], ["Al", "4i", 0, 0, 0.4378], ["Sn", "4j", 0.5, 0, 0.3629]]}}, "notes_on_the_results": {"notes": ["The relaxed crystal is itself among the listed phases, one from the Materials Project, and the Materials Project or the COD lists a sample in its space group.", "No moments survive from a start with parallel spins."]}, "run_times": {"relaxation_and_ground_state": ["r²SCAN single point, 3 runs (7 atoms): from 9 s (128 k-points, light settings) to 28 s (128 k-points, spin-polarised, light settings) on 4 vCPUs (Intel Xeon), summing to 56 s.", "r²SCAN relaxation, 2 runs (7 atoms): 12 s (392 k-points, 4 steps) and 14 s (160 k-points, 5 steps) on 16 vCPUs (AMD EPYC).", "r²SCAN single point with band energies (7 atoms, 240 k-points, bands at 157 k-points): 7 s on 16 vCPUs (AMD EPYC).", "r²SCAN single point with density of states (7 atoms, 128 k-points, 1,024-point k-mesh for the density of states): 8 s on 16 vCPUs (Intel Xeon).", "r²SCAN+SOC single point with density of states (7 atoms, 128 k-points, 1,024-point k-mesh for the density of states): 50 s on 16 vCPUs (AMD EPYC).", "Together these used 28 vCPU-minutes."]}}